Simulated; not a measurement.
{"formula": "Sr3Ca5Te8", "space_group": "R-3m", "property": "dielectric response", "method": {"name": "r²SCAN perturbation theory for the field, and r²SCAN+rVV10 finite displacements for the vibrations, at 0 K", "program": "dft", "known_error": "In our tests against measurements, in r²SCAN, electronic permittivities of main-group and closed-shell compounds were typically 4% too high (65 crystals), and static ones under 20 were 4% off (85, mostly measured at room temperature)."}, "notes": ["The indices and the reflectance, at normal incidence, hold well below the gap and above the vibrations, and the polarisability is by Clausius and Mossotti's relation. A single permittivity is a mean over directions, and the single index and the reflectance follow from the mean electronic permittivity. The principal indices are listed lowest first, and the birefringence is their spread.", "Tensors have x along a and y in the plane of a and b, and a Born tensor is that of the atom at its site's listed position, with a row for each direction of the field. An element's sites are numbered in the structure's order.", "The listed frequencies are harmonic, at Γ and transverse, with each degenerate set given once. Stability away from Γ wasn't calculated.", "The values leave out spin–orbit coupling.", "The remaining notes are on the crystal's structure and ground state.", "The gap in r²SCAN+rVV10 is typically 20 to 30% too narrow, by our tests.", "With spin–orbit coupling a gap in r²SCAN+rVV10 is usually too narrow, so it needn't be nearer the real one than the gap without."], "structure": {"cell": {"a": 9.147, "c": 22.417}, "sites": [["Sr", "9d", 0.5, 0, 0.5], ["Ca", "3a", 0, 0, 0], ["Ca", "3b", 0, 0, 0.5], ["Ca", "9e", 0.5, 0, 0], ["Te", "6c", 0, 0, 0.2543], ["Te", "18h", 0.1638, 0.8362, 0.5862]], "relaxed_in": "r²SCAN+rVV10", "starting_structure": "a calculated one from the Alexandria database"}, "values": {"static_permittivity": 11.0, "electronic_permittivity": 5.72, "ionic_permittivity": 5.24, "refractive_index": 2.39, "principal_refractive_indices": [2.392, 2.392, 2.393], "birefringence": 0.002, "reflectance_below_the_gap": 0.168, "electronic_polarisability_Å3_per_formula_unit": 79.0, "static_permittivity_tensor": [[11.0, 0, 0], [0, 11.0, 0], [0, 0, 11.0]], "electronic_permittivity_tensor": [[5.72, 0, 0], [0, 5.72, 0], [0, 0, 5.73]], "born_charges_e": [{"site": "Sr", "mean": 2.37, "tensor": [[2.36, 0, 0], [0, 2.29, 0.03], [0, 0.04, 2.45]]}, {"site": "Ca1", "mean": 2.41, "tensor": [[2.47, 0, 0], [0, 2.47, 0], [0, 0, 2.28]]}, {"site": "Ca2", "mean": 2.41, "tensor": [[2.34, 0, 0], [0, 2.34, 0], [0, 0, 2.54]]}, {"site": "Ca3", "mean": 2.32, "tensor": [[2.32, 0, 0], [0, 2.41, -0.03], [0, -0.03, 2.23]]}, {"site": "Te1", "mean": -2.34, "tensor": [[-2.35, 0, 0], [0, -2.35, 0], [0, 0, -2.34]]}, {"site": "Te2", "mean": -2.37, "tensor": [[-2.38, 0.03, -0.04], [0.03, -2.35, 0.02], [-0.04, 0.02, -2.37]]}], "infrared_active_frequencies_cm-1": [54, 55, 56, 79, 80, 114, 118, 123, 123, 141, 145, 146, 151, 154, 159, 163, 202, 205, 205], "permittivity_that_each_adds": [0.0, 0.02, 0.01, 0.03, 0.01, 0.49, 0.0, 0.21, 0.07, 0.54, 0.79, 1.47, 0.07, 0.07, 1.28, 0.03, 0.04, 0.07, 0.03], "other_optical_frequencies_cm-1": [53, 78, 92, 92, 93, 94, 107, 116, 116, 116, 160], "highest_polar_longitudinal_frequency_cm-1": 219}, "ground_state": {"method": "r²SCAN+rVV10", "program": "dft", "energy_above_hull_meV_per_atom": 9, "magnetic_order": "none"}, "notes_on_the_results": {"notes": ["Of the 5.24 that the ions add to the mean permittivity, 1.47 comes from the vibration at 146 cm⁻¹ (kinetic energy 79% Ca and 19% Te), 1.28 from that at 159 cm⁻¹ (77% Ca and 20% Te) and 0.79 from that at 145 cm⁻¹ (77% Ca and 20% Te). The lowest vibration that adds 0.1 or more is at 114 cm⁻¹ (73% Sr, 14% Te and 13% Ca), and adds 0.49. The polar vibrations' mean frequency, weighted by what each adds and taken over inverse squares, is 143 cm⁻¹. That leaves out those under 114 cm⁻¹, which together add only 0.07.", "The lowest optical vibration's kinetic energy is 65% Te and 27% Sr, and the highest one's 90% Ca.", "The structure's symmetry forbids piezoelectricity."]}, "run_times": {"this_property": ["r²SCAN+rVV10 finite-difference Γ-point phonons with their ground state (16 atoms, 3×3×3 k-mesh): 2.1 min on 16 vCPUs (Intel Xeon).", "r²SCAN DFPT permittivity and Born charges with their ground state (16 atoms, 3×3×3 k-mesh, further k-points of its own for the field's response): 47 s on 16 vCPUs (AMD EPYC).", "Together these used 46 vCPU-minutes."]}}